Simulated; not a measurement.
{"fragment": "CCCHCC", "formula": "C5H", "face": "CoAl(110)", "about": "Part of a network of reactions for the thermal atomic layer deposition of CoAl on itself. The slab was cut from the crystal at rev-vdW-DF2's lattice (a = 2.839 Å), and is 6.2 Å thick, with its lowest 50% of atoms held and Al and Co outermost. It's the face that NiAl and RhAl have lowest in rev-vdW-DF2, and its surface energy is 5% above that of CoAl's own lowest, (210), at the middle of the film's range of chemical potentials. In rev-vdW-DF2's tests of this slab with Cl, CO and an adatom, a finer k-mesh than the energies' moved an energy of adsorption by up to 0.02 eV (0.8%), a wider cell (where the site was the same) by 0.006 eV (0.3%), and more held layers by 0.04 eV (1.9%), where the percentages are of those energies' mean size. The clean slab has no moment in rev-vdW-DF2, but r²SCAN+rVV10 has a magnetic state that is 41 meV an atom lower, which isn't used.", "method": "Plane-wave PAW DFT. rev-vdW-DF2 made the structures and vibrations, from starts that learned potentials proposed, and r²SCAN+rVV10, optB88-vdW and RPBE are single points on those structures. optB88-vdW is close kin to rev-vdW-DF2, so their agreement shows little, and RPBE has no dispersion, so it binds large fragments too weakly. A star marks what is adsorbed. Each fragment is alone in its cell on a clean face, where a film that grows is crowded and rough. Energies are electronic, with no zero-point energy unless they say so. The slab is Al32Co32, with its lowest 32 atoms held, in a cell of 0.91 nm² by 22.5 Å, with a dipole correction. Its k-mesh is 2×2 shifted for structures and 3×3 shifted for energies, which are extrapolated from a Gaussian smearing of 0.2 eV. Each energy had a search for lower electronic states. rev-vdW-DF2's also tested for a magnet, and the other methods have spin only where it found one. Free molecules and solids were relaxed in rev-vdW-DF2 too, in cells and meshes of their own, and each method has one cutoff for them and the slab. Atoms count as bonded within 1.22 times the sum of their covalent radii plus 0.1 Å, and hollows of different stacking aren't told apart. Wavenumbers are with the slab held still, so by the reduced mass the stretch of a bond to one of its atoms is too low, by up to about half where that atom is much the lighter.", "search": "The learned potential PET-MAD relaxed 112 starts, which were made by docking it at random sites. It then tried 96 changes to the lowest. Another learned potential relaxed 144 more starts. DFT relaxed 5 of the proposed structures.", "known_errors": ["Against 9 binding energies of H, O and small molecules on Ru, Rh and Ir, derived from measurements, the mean absolute error was 0.33 eV (29% of the mean size) in rev-vdW-DF2, 0.49 (43%) in r²SCAN+rVV10, 0.33 (29%) in optB88-vdW and 0.29 (25%) in RPBE. In rev-vdW-DF2, all of them were too strong. RPBE's error is mostly that of NH₃ and two alkanes, which it binds too weakly or not at all. In rev-vdW-DF2, 7 differences between them of over 0.2 eV (0.61 on average) were 25% off, and 100% had the right sign. So rev-vdW-DF2 missed our pass mark (0.2 eV and 25%, with differences under 50% off and 85% right in sign). Trends between faces are barely tested. No measured case had a halogen, a precursor or a large ligand, or was on Mo or a compound.", "A random 75 early fragments were searched again, about three times as hard and from another seed. In rev-vdW-DF2 that found a state over 0.1 eV lower (3% of a mean formation energy) in 6 of them, by at most 0.8 eV. The larger ones among them had had about 50 to 65 starts on PET-MAD, where later ones have 112."], "formation_energy_eV": {"reaction": "5 CH4(g) → CCCHCC* + 9.5 H2(g)", "rev-vdW-DF2": 6.93, "r²SCAN+rVV10": 7.49, "optB88-vdW": 7.05, "RPBE": 8.46, "range": "1.53 eV, 20% of their mean size (0.56 eV without RPBE)", "signs": "agree"}, "in_rev-vdW-DF2": {"bonded": "C to 2 Al and 2 Co; C to 1 Al and 1 Co (×2); C to 1 Al and 2 Co", "bonds_to_the_slab_Å": {"C1–Co(s)": [1.82, 1.96], "C1–Al(s)": [2.31, 2.48], "C2–Co(s)": [1.96], "C2–Al(s)": [2.29], "C5–Co(s)": [2.15], "C5–Al(s)": [2.29], "C6–Co(s)": [1.83, 2.09], "C6–Al(s)": [2.14]}, "own_bonds_Å": {"C1–C2": 1.36, "C2–C3": 1.39, "C3–H4": 1.1, "C3–C5": 1.42, "C5–C6": 1.3}, "bader_charge_e": -2.12, "bader_charges_e": {"C1": -0.71, "C2": -0.43, "C3": 0.01, "H4": 0.08, "C5": -0.5, "C6": -0.56}, "work_function_eV": {"clean": 5.0, "with_it": 4.69}, "d_band_centre_of_the_bonded_atoms_when_clean_eV": -0.72, "largest_move_of_a_slab_atom_Å": 0.18, "wavenumbers_cm-1": "141 148 284 296 332 344 377 422 473 500 629 718 941 1058 1260 1521 1739 3030", "poses_and_their_eV_above_it_on_the_structures_mesh": [["C to 2 Al and 2 Co; C to 1 Al and 1 Co (×2); C to 1 Al and 2 Co", 0.0], ["C to 1 Al and 2 Co (×2); C to 1 Co (×2)", 0.13], ["C to 1 Al and 2 Co (×2); C to 1 Al and 1 Co (×2); C to 1 Al", 0.23], ["C to 1 Al and 2 Co (×3); C to 1 Al and 1 Co; C to 2 Al and 1 Co", 0.36]], "structure_Å": "C1 0.00 0.00 1.16; C2 -0.15 1.29 1.58; C3 -1.02 2.14 2.24; H4 -1.63 1.80 3.09; C5 -1.23 3.43 1.67; C6 -1.12 4.63 1.20; Al(s) -1.72 1.28 -0.09; Al(s) 1.72 -1.07 0.07; Co(s) 0.83 1.24 -0.12; Co(s) -0.75 -1.03 -0.14; Al(s) 0.19 3.57 -0.12; Co(s) -2.42 3.65 -0.11; Co(s) -0.88 5.88 -0.11"}, "run_times": ["a search for a fragment's poses with the learned potential PET-MAD (70 atoms): 503 s on 16 vCPUs (AMD EPYC).", "relaxations with a learned potential, and not DFT (70 atoms): 20 s on one shared H100.", "rev-vdW-DF2 relaxation of a slab, 6 runs (64 to 70 atoms): 17 to 94 s each on 16 vCPUs (AMD EPYC).", "rev-vdW-DF2 single point on a slab, with a search for lower electronic states, 3 runs (64 to 70 atoms): 11 to 408 s each on 16 vCPUs (AMD EPYC).", "r²SCAN+rVV10 single point on a slab, with a search for lower electronic states, 2 runs (64 to 70 atoms): 62 to 65 s each on 16 vCPUs (AMD EPYC).", "optB88-vdW single point on a slab, with a search for lower electronic states, 2 runs (64 to 70 atoms): 23 to 27 s each on 16 vCPUs (AMD EPYC).", "RPBE single point on a slab, with a search for lower electronic states, 2 runs (64 to 70 atoms): 15 to 23 s each on 16 vCPUs (AMD EPYC).", "rev-vdW-DF2 force constants of an adsorbate by finite differences in the DFT code (70 atoms): 276 s on 16 vCPUs (AMD EPYC)."]}